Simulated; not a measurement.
{"formula": "CaZnZr2N4", "space_group": "Cmcm", "property": "elastic stiffness", "method": {"name": "r²SCAN, from the stresses under strains of about 1% with the atoms relaxed, at 0 K", "program": "dft", "known_error": "In our tests of r²SCAN on semiconductors and insulators without moments, the bulk modulus was typically 6% from the measured one (167 crystals), and the shear modulus 4%, mostly too high (57)."}, "notes": ["The constants are the independent ones, in Voigt's notation, with x along a and y in the plane of a and b.", "The first three moduli are a polycrystal's, as Hill's means of Reuss's and Voigt's bounds, and they give the sound speeds and the Debye temperature. The hydrostatic bulk modulus is a single crystal's, in the limit of zero pressure. The minimum conductivity is Cahill's estimate of what vibrations alone would carry in the same solid fully disordered, at high temperature, and isn't the crystal's.", "An elastically stable crystal can still have unstable vibrations."], "structure": {"cell": {"a": 3.292, "b": 10.957, "c": 11.327}, "sites": [["Ca", "4c", 0, 0.101, 0.25], ["Zn", "4c", 0, 0.8385, 0.25], ["Zr", "8f", 0, 0.3667, 0.0506], ["N", "4a", 0, 0, 0], ["N", "4c", 0, 0.4403, 0.25], ["N", "8f", 0, 0.2608, 0.6059]], "relaxed_in": "r²SCAN", "starting_structure": "a calculated one from the Alexandria database"}, "values": {"bulk_modulus_GPa": 164, "shear_modulus_GPa": 103, "young_modulus_GPa": 255, "poisson_ratio": 0.24, "elastically_stable": true, "elastic_constants_GPa": {"C11": 398, "C12": 68.4, "C13": 73.7, "C22": 331, "C23": 84.9, "C33": 303, "C44": 85.0, "C55": 103, "C66": 73.8}, "density_g_per_cm3": 5.59, "hydrostatic_bulk_modulus_GPa": 164, "bulk_modulus_bounds_GPa": [164, 165], "shear_modulus_bounds_GPa": [99.3, 106], "universal_anisotropy_index": 0.34, "bulk_over_shear_modulus": 1.6, "young_moduli_along_x_y_z_GPa": [373, 301, 273], "linear_compressibilities_along_x_y_z_per_TPa": [1.73, 2.07, 2.3], "longitudinal_sound_speed_km_per_s": 7.34, "transverse_sound_speed_km_per_s": 4.28, "mean_sound_speed_km_per_s": 4.75, "debye_temperature_K": 605, "minimum_lattice_thermal_conductivity_W_per_m_K": 1.6}, "ground_state": {"method": "r²SCAN", "program": "dft", "energy_above_hull_meV_per_atom": 47, "magnetic_order": "none"}, "notes_on_the_results": {"notes": ["The remaining notes are on the crystal's structure and ground state.", "At its size, the gap in r²SCAN is typically 20 to 40% too narrow, by our tests, and can be under half the real one."]}, "run_times": {"this_property": ["r²SCAN relaxation in a fixed cell for the elastic constants, 7 runs (16 atoms, 324 k-points): from 14 s (2 steps) to 48 s (4 steps) on 16 vCPUs, summing to 4.2 min.", "r²SCAN single point for the elastic constants (16 atoms, 324 k-points): 15 s on 16 vCPUs (Intel Xeon).", "Together these used 72 vCPU-minutes."]}}